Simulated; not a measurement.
{"series": "infrared bands: decomposition of an adsorbed fragment, as the site's atoms change (reaction: SiH₂* → SiH* + H*; crystal: Si; face: (001)-2×1; cover of the other sites: none; site: neighbouring atoms of two dimers in one row, bridged)", "what_changes": "the site's atoms", "about": "These values are gathered from the members' own records, and the series may have further members that aren't given here. A pair of members is compared in the methods that have both. The methods disagree on it if two put it in opposite orders, each by more than any stated margin, and it's otherwise too close to tell if one is within that margin. Signs are counted likewise. A percentage is null where the mean size is within the margin. Agreement between methods doesn't show that they're right.", "quantities": [{"quantity": "the harmonic wavenumber of the mean A–H stretch of AH, after the step, in cm⁻¹", "methods_and_checks": ["Plane-wave PAW DFT on slabs in VASP 6.6.1, with each method's force constants at its own minimum, for the atoms around the named group alone. In the quantity's name, M stands for an added group's central atom, A for one of the face's own atoms other than C, N, O or a chalcogen, and Hal for a halogen. A mean is over r²SCAN+rVV10's modes of that motion, by our code's assignment, whatever their phase or intensity, so neither it nor a highest mode need be where a member's band peaks. The other methods' modes are matched to those. Anharmonicity, which these values lack, lowers a stretch of H by about 4%, or more if it's hydrogen-bonded. Against 31 measured bands of groups on semiconductors, r²SCAN+rVV10's wavenumbers (with anharmonicity for stretches of H, and otherwise harmonic) are a median 0.6% off, or 12 cm⁻¹, with 12 too high. 30 are within 6%, and the worst is 7% off. Of 23 differences of 20 cm⁻¹ or more between like bands, 23 have the right sign, and their median error is 30%. That passed our marks, which were a median of 2.5%, nine in ten within 6%, four signs in five, and differences to 50%."], "members": [{"member": "bridging neighbouring atoms of two dimers in one row (Ge and Ge)", "note": "Here it's the mean Si–H stretch of SiH on Ge and two Si.", "r²SCAN+rVV10": 2161.0, "rev-vdW-DF2": 2081.0, "PBEsol": 2092.0}, {"member": "bridging neighbouring atoms of two dimers in one row (Si and Ge)", "note": "Here it's the mean Si–H stretch of SiH on three Si.", "r²SCAN+rVV10": 2160.0, "rev-vdW-DF2": 2080.0, "PBEsol": 2091.0}], "agreement": {"margin": 10.0, "all methods": {"on_each_member's_sign": {"agree": 2, "disagree": 0}, "on_each_pair's_order": {"agree": 0, "disagree": 0, "too_close_to_tell": 1}}, "rev-vdW-DF2 against r²SCAN+rVV10": {"on_each_member's_sign": {"agree": 2, "disagree": 0}, "on_each_pair's_order": {"agree": 0, "disagree": 0, "too_close_to_tell": 1}, "mean_difference": -80.0, "mean_absolute_difference_as_percent_of_the_mean_size": 3.7, "mean_absolute_difference_in_changes_between_members_as_percent_of_their_mean_size": null}, "PBEsol against r²SCAN+rVV10": {"on_each_member's_sign": {"agree": 2, "disagree": 0}, "on_each_pair's_order": {"agree": 0, "disagree": 0, "too_close_to_tell": 1}, "mean_difference": -69.0, "mean_absolute_difference_as_percent_of_the_mean_size": 3.2, "mean_absolute_difference_in_changes_between_members_as_percent_of_their_mean_size": null}}}, {"quantity": "the harmonic wavenumber of the mean M–H stretch of MH, after the step, in cm⁻¹", "methods_and_checks": ["Plane-wave PAW DFT on slabs in VASP 6.6.1, with each method's force constants at its own minimum, for the atoms around the named group alone. In the quantity's name, M stands for an added group's central atom, A for one of the face's own atoms other than C, N, O or a chalcogen, and Hal for a halogen. A mean is over r²SCAN+rVV10's modes of that motion, by our code's assignment, whatever their phase or intensity, so neither it nor a highest mode need be where a member's band peaks. The other methods' modes are matched to those. Anharmonicity, which these values lack, lowers a stretch of H by about 4%, or more if it's hydrogen-bonded. Against 31 measured bands of groups on semiconductors, r²SCAN+rVV10's wavenumbers (with anharmonicity for stretches of H, and otherwise harmonic) are a median 0.6% off, or 12 cm⁻¹, with 12 too high. 30 are within 6%, and the worst is 7% off. Of 23 differences of 20 cm⁻¹ or more between like bands, 23 have the right sign, and their median error is 30%. That passed our marks, which were a median of 2.5%, nine in ten within 6%, four signs in five, and differences to 50%."], "members": [{"member": "bridging neighbouring atoms of two dimers in one row (Ge and Ge)", "note": "Here it's the mean Si–H stretch of SiH on two Ge and Si.", "r²SCAN+rVV10": 2083.0, "rev-vdW-DF2": 1986.0, "PBEsol": 1973.0}, {"member": "bridging neighbouring atoms of two dimers in one row (Si and Ge)", "note": "Here it's the mean Si–H stretch of SiH on Ge and two Si.", "r²SCAN+rVV10": 2086.0, "rev-vdW-DF2": 1990.0, "PBEsol": 1982.0}], "agreement": {"margin": 10.0, "all methods": {"on_each_member's_sign": {"agree": 2, "disagree": 0}, "on_each_pair's_order": {"agree": 0, "disagree": 0, "too_close_to_tell": 1}}, "rev-vdW-DF2 against r²SCAN+rVV10": {"on_each_member's_sign": {"agree": 2, "disagree": 0}, "on_each_pair's_order": {"agree": 0, "disagree": 0, "too_close_to_tell": 1}, "mean_difference": -96.5, "mean_absolute_difference_as_percent_of_the_mean_size": 4.6, "mean_absolute_difference_in_changes_between_members_as_percent_of_their_mean_size": null}, "PBEsol against r²SCAN+rVV10": {"on_each_member's_sign": {"agree": 2, "disagree": 0}, "on_each_pair's_order": {"agree": 0, "disagree": 0, "too_close_to_tell": 1}, "mean_difference": -107.0, "mean_absolute_difference_as_percent_of_the_mean_size": 5.1, "mean_absolute_difference_in_changes_between_members_as_percent_of_their_mean_size": null}}}]}